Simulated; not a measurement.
{"formula": "Cs3Sn2Br3Cl4", "space_group": "Immm", "property": "spin–orbit splittings at the band edges", "method": {"name": "r²SCAN with spin–orbit coupling", "program": "dft", "known_error": "In our tests on 11 semiconductors with no atom heavier than tellurium, r²SCAN's split-off energies were typically 5% under the measured ones (in Carrier and Wei, arXiv:cond-mat/0403409), while its gaps are usually too narrow, and its spin splittings have had only one test against measurement (Sakano et al., arXiv:1205.3005)."}, "notes": ["The bands, and so the gap, were made self-consistent with spin–orbit coupling, with no atom moved.", "The crystal has an inversion, which with time reversal keeps every level twofold, so no band's spins are split.", "Coordinates of k are in the reciprocal axes of the conventional cell.", "The remaining notes are on the crystal's structure and ground state.", "With spin–orbit coupling a gap in r²SCAN+rVV10 is usually too narrow, so it needn't be nearer the real one than the gap without."], "caution": "The crystal's structure or ground state is in some doubt; see the notes after the results.", "values": {"r²SCAN_gap_without_the_coupling_eV": 1.09, "r²SCAN_gap_with_the_coupling_eV": 0.95, "valence_top_at": "zone-boundary point k = (0.5, 0.5, 0)", "conduction_bottom_at": "zone-boundary point k = (0.5, 0.5, 0)", "valence_spin_splitting_meV": 0, "valence_spin_splitting_coefficient_α_eV_Å": 0, "conduction_spin_splitting_meV": 0, "conduction_spin_splitting_coefficient_α_eV_Å": 0}, "structure": {"cell": {"a": 5.518, "b": 5.768, "c": 28.648}, "sites": [["Cs", "2a", 0, 0, 0], ["Cs", "4i", 0, 0, 0.1828], ["Sn", "4i", 0, 0, 0.3961], ["Br", "2c", 0.5, 0.5, 0], ["Br", "4j", 0.5, 0, 0.0973], ["Cl", "4i", 0, 0, 0.3009], ["Cl", "4j", 0.5, 0, 0.3964]], "relaxed_in": "r²SCAN+rVV10", "starting_structure": "a calculated one from the Alexandria database"}, "ground_state": {"method": "r²SCAN+rVV10", "program": "dft", "energy_above_hull_meV_per_atom": 30, "magnetic_order": "none"}, "notes_on_the_results": {"notes": ["Without the coupling, neither edge is a threefold level that lies clear of the other bands, so no split-off energy is given.", "The remaining notes are on the crystal's structure and ground state.", "At its size, the gap in r²SCAN+rVV10 is typically 20 to 40% too narrow, by our tests, and can be under half the real one."]}, "run_times": {"this_property": ["r²SCAN single point, 2 runs (12 atoms): 8 s (25 k-points) and 14 s (96 k-points) on 4 vCPUs (Intel Xeon).", "r²SCAN single point with band energies (12 atoms, 25 k-points, bands at 47 k-points): 13 s on 16 vCPUs (Intel Xeon).", "r²SCAN single point with band energies (12 atoms, 25 k-points, bands at 9 k-points): 14 s on 4 vCPUs (Intel Xeon).", "r²SCAN+SOC single point with band energies (12 atoms, 25 k-points, with a search for the band edges over many further k-points): 9 s on 16 vCPUs (AMD EPYC).", "Together these used 8.3 vCPU-minutes."]}}